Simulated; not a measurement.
{"formula": "YPt6Cu6", "space_group": "Immm", "property": "Bader charges", "method": {"name": "r²SCAN, with Bader's analysis of the density", "program": "our DFT code", "known_error": "In our tests on over 100 crystals, our DFT code's and VASP's mean charges of an element differed by 0.01 e in the median, and by about 0.3 e at most, in perchlorates, where our DFT code's match a calculation with all the electrons."}, "notes": ["Sites are numbered by element in the order of the structure's list, and are given only where an element's atoms differ by 0.05 e or more.", "A Bader charge is not an oxidation state: in a salt it's usually smaller, and in an alloy it also counts how the atoms share the space.", "Our own script averages the atoms' charges, and gives any maximum of the density on a bond between two like atoms of a non-metal or metalloid to those atoms.", "Electrons between the atoms, as in an electride, count as an atom's unless the density has a maximum there.", "The values leave out spin–orbit coupling."], "values": {"mean_charges_e": {"Y": 1.89, "Pt": -0.55, "Cu": 0.23}, "charges_of_unlike_sites_e": {"Pt1": -0.46, "Pt2": -0.67, "Pt3": -0.52}, "mean_basin_volumes_Å3": {"Y": 13.6, "Pt": 18.3, "Cu": 10.6}}, "structure": {"cell": {"a": 4.964, "b": 8.58, "c": 8.779}, "sites": [["Y", "2a", 0, 0, 0], ["Pt", "4g", 0, 0.3421, 0], ["Pt", "4h", 0, 0.2989, 0.5], ["Pt", "4i", 0, 0, 0.3452], ["Cu", "4j", 0.5, 0, 0.2317], ["Cu", "8k", 0.25, 0.25, 0.25]], "relaxed_in": "r²SCAN", "starting_structure": "a calculated one from the Alexandria database"}, "ground_state": {"method": "r²SCAN", "program": "our DFT code", "energy_above_hull_meV_per_atom": 48, "magnetic_order": "none"}, "run_times": {"this_property": ["Our DFT code, r²SCAN single point with Bader charges (13 atoms, 500 k-points): 23 s on 16 vCPUs (Intel Xeon)."]}}